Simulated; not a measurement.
{"formula": "Sr2NiCmO6", "space_group": "Fm-3m", "property": "magnetic ground state among collinear orders", "method": {"name": "r²SCAN+U (U = 2.4 eV on Ni)", "program": "dft", "known_error": "On oxides and halides with a U in our tests, it told rightly whether a magnet has a net moment or is an antiferromagnet in 158 of 184, missed measured ordered moments by 0.3 μB on average, and gave an order to 10 of 11 that really have none."}, "notes": ["The moments are spins alone, and a site's is that within a sphere whose radius is about 0.4 of its atom's shortest bond.", "The values with spin–orbit coupling rest on a further run, with no atom moved and the spins started along c. All the others leave it out.", "Nearly all the compounds of Cm from which the hull is built are copies of like elements' compounds, so a missing competing phase is likelier than usual.", "The fillings of the 5f orbitals in these states weren't compared, so some of the difference between them may not be a coupling of the spins.", "The ground state's two gaps alone don't show whether spin–orbit coupling has inverted the bands.", "In our tests on oxides, the gap in r²SCAN with a U missed measured ones by 0.5 eV on average, and was about as often too wide as too narrow."], "caution": "Some of these results are doubtful; see the notes after them.", "values": {"magnetic_order": "ferromagnetic", "kind_of_order_is_decided_in_this_method": true, "net_moment_μB_per_formula_unit": 6.0, "magnetisation_T": 0.53, "site_moments_μB": {"Ni": 1.3, "Cm": 4.79, "O": -0.12}, "with_spin_orbit": {"sizes_of_spin_moments_μB": {"Ni": 1.33, "Cm": 4.52}, "net_spin_moment_μB_per_formula_unit": 5.86}, "without_it_on_the_same_k_points": {"sizes_of_spin_moments_μB": {"Ni": 1.3, "Cm": 4.79}, "net_spin_moment_μB_per_formula_unit": 6.0}, "list_of_orders": [{"order": "parallel spins", "energy_meV_per_magnetic_atom": 0}, {"order": "spins opposed in 1/4 of the Cm–Ni pairs at 4.04 Å", "energy_meV_per_magnetic_atom": 144}, {"order": "spins opposed in 1/3 of the Cm–Ni pairs at 4.04 Å", "energy_meV_per_magnetic_atom": 170}, {"order": "spins opposed in half of the Cm–Ni pairs at 4.04 Å", "energy_meV_per_magnetic_atom": 228}]}, "structure": {"cell": {"a": 8.071}, "sites": [["Sr", "8c", 0.25, 0.25, 0.25], ["Ni", "4a", 0, 0, 0], ["Cm", "4b", 0.5, 0.5, 0.5], ["O", "24e", 0.2429, 0, 0]], "relaxed_in": "r²SCAN+U (U = 2.4 eV on Ni)", "starting_structure": "a guess, made by putting other elements into another crystal's structure, with its cell estimated from like compounds, by learned potentials and a fit to DFT's volumes"}, "ground_state": {"method": "r²SCAN+U", "program": "dft", "energy_above_hull_meV_per_atom": 47}, "notes_on_the_results": {"notes": ["By their coarse meshes of k-points, the list's energies can be several meV off.", "The pairs that O bridges at over 140° are Cm–O–Ni at 4.04 Å (180°).", "This is the lowest state found from seven collinear starts. The list's distances and energies, per Ni or Cm atom, are from rougher runs with fewer k-points, on the structure relaxed from parallel spins. With the two compared states relaxed and with the full k-points, the best other state of short period (spins opposed in 1/3 of the pairs at 4.04 Å) lies 157 meV per Ni or Cm atom higher. An order that turns over less often, as with two layers up and two down, or unevenly, as with one spin in four, lies closer to parallel spins, at +120 meV per Ni or Cm atom with the full k-points, but isn't counted as the best other state. The list leaves out further states, from +331 up.", "The electrons with a U may settle in several states, and this is the lowest that a search found in this cell."]}}